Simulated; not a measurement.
{"formula": "IrCuZn3", "space_group": "C2/m", "property": "Mössbauer parameters", "of": {"nucleus": "193Ir"}, "method": {"name": "r²SCAN", "program": "dft", "known_error": "These runs use's own PAW data, which differ from the ground state's."}, "notes": ["Spin–orbit coupling is left out, which can move the gradients at and beside Ir. In our tests it moved some heavy elements' by next to nothing, and Bi's in Bi₂Se₃ by over half."], "structure": {"cell": {"a": 12.38, "b": 4.249, "c": 5.155, "beta": 101.02}, "sites": [["Ir", "4i", 0.1896, 0, 0.1355], ["Cu", "4i", 0.4033, 0, 0.5801], ["Zn", "4i", 0.0024, 0, 0.7503], ["Zn", "4i", 0.205, 0, 0.6387], ["Zn", "4i", 0.3948, 0, 0.0835]], "relaxed_in": "r²SCAN", "starting_structure": "a calculated one from the Alexandria database"}, "values": {"sites": {"Ir": {"isomer_shift_mm_per_s": -0.82, "quadrupole_splitting_mm_per_s": -0.35, "Vzz_1e21_V_per_m2": -2.15, "asymmetry": 0.62, "Vzz_axis": "at 78° to its shortest bond (to Zn)"}}}, "ground_state": {"method": "r²SCAN", "program": "dft", "energy_above_hull_meV_per_atom": 69, "magnetic_order": "none"}, "notes_on_the_results": {"notes": ["The parameters are for atoms at rest. Velocities are for the γ ray of 73 keV. The splitting has the sign of eQVzz, for the ground level's tabulated quadrupole moment Q of +751 mb (Stone, IAEA, INDC(NDS)-0833, 2021).", "By Löwdin's projections in the DFT code, Ir's d orbitals hold 8.60 electrons, and dxy + dx²−y² − (dxz + dyz)/2 − dz² is +0.03, with z along the axis of Vzz. These counts move charge from anions to cations, so they compare only between sites with like neighbours, and to about 0.03 electron. A positive imbalance makes Vzz more positive, but uneven p orbitals, which aren't counted, often outweigh it.", "The isomer shift is against Ir metal, from the density at the nucleus by a straight line that is fitted to the measured shifts of 7 sites. So few sites make the known error itself unsure, and five of them are complex ions, which we calculated in salts of our own choice."]}, "run_times": {"this_property": ["r²SCAN single point with electric field gradients (10 atoms, 3,456 k-points): 92 s on 16 vCPUs (Intel Xeon).", "r²SCAN single point with electric field gradients on a coarser k-mesh as a check (10 atoms, 1,452 k-points): 1.7 min on 4 vCPUs (Intel Xeon).", "r²SCAN single point (10 atoms, 720 k-points): 38 s on 16 vCPUs (Intel Xeon).", "Together these used 41 vCPU-minutes."]}}